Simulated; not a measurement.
{"formula": "Dy2O3", "space_group": "P-3m1", "property": "point defect", "of": {"defect": "S on O's site", "site": ["O", "1a", 0, 0, 0]}, "method": {"name": "HSE06 supercell at one k-point, with the atoms held where r²SCAN left them after a search in PBEsol, and corrected for its size", "program": "VASP 6.6.1, with our DFT code for the band gap and the permittivities, and pydefect 0.10.1 for the correction", "known_error": "This sort of defect wasn't checked systematically, but donors' levels deeper than 0.1 eV were 0.3 eV from measured ones on average, and anion vacancies' 0.5 eV."}, "notes": ["An electron that might trap itself beside it wasn't sought. Only the nearest neighbours are listed, so longer bonds may be left out.", "The remaining notes are on the crystal's structure and ground state.", "Dy is calculated as trivalent, with its 4f electrons held in the core, so their moment and levels are left out. Its PAW file is pslibrary's, regenerated with an added f projector that was set by agreement with VASP.", "The gap in r²SCAN is usually too narrow, but the 4f levels that are left out, above all Pr's and Tb's, can really lie inside a wide gap, and make the real one narrower still."], "caution": "Some of these results are doubtful; see the notes after them.", "structure": {"cell": {"a": 3.656, "c": 5.808}, "sites": [["Dy", "2d", "1/3", "2/3", 0.2491], ["O", "1a", 0, 0, 0], ["O", "2d", "1/3", "2/3", 0.6459]], "relaxed_in": "r²SCAN", "starting_structure": "a calculated one from the Open Quantum Materials Database"}, "values": {"host_band_gap_eV": 5.75, "stable_charges": null, "transition_levels": [{"charges": "+3/+2", "above_valence_band_eV": null, "below_conduction_band_eV": null}, {"charges": "+2/0", "above_valence_band_eV": null, "below_conduction_band_eV": null}, {"charges": "0/-2", "above_valence_band_eV": null, "below_conduction_band_eV": null}]}, "ground_state": {"method": "r²SCAN", "program": "our DFT code", "energy_above_hull_meV_per_atom": 44, "magnetic_order_without_4f_moments": "none"}, "notes_on_the_results": {"notes": ["Charges from +4 to −2 were calculated, in a supercell of 70 atoms whose images lie 9.7 Å apart. There, at one mean-value k-point, away from Γ, VASP relaxed 22 defect structures with PBEsol, and then, with r²SCAN, the best at each charge that the defect held. A relaxation stops, often at its first step in the second functional, once it is predicted to gain under 4 meV more in the first or 8 meV in the second, and that gain is counted. One that runs out of steps may have up to 50 meV left. The size correction (after Kumagai and Oba) uses a static permittivity of 18.4 to 18.8 by axis. Of two sites it is on the one that is lowest at a charge of 0, by 1.99 eV in PBEsol. Its other charges were started only there, and on another site its levels may differ.", "VASP then ran HSE06 on eight of the defect's structures and on the perfect cell, with the atoms held. Those are the states that were stable in r²SCAN or might become so, and the hybrid hasn't tested any other charge. The valence-band top is the perfect cell's highest level, moved by r²SCAN's step from its k-point to the true top, and the gap of 5.7 eV is HSE06's by our DFT code. The 4f electrons of Dy are held in the core, so any band edge, level or trapping that they would bring is left out.", "The study in r²SCAN has these doubts. The energy at a charge of +3 turns on whether one of its orbitals shifts with a band edge from r²SCAN to HSE06, so neither that nor its levels are settled. At a charge of +2, but for the move of the valence-band top to HSE06's, holes are bound hardly more deeply than in the perfect crystal, if at all, and may lie on the host. So that charge isn't counted. At a charge of −2, but for the move of the conduction-band bottom to HSE06's, electrons are bound hardly more deeply than in the perfect crystal, if at all, and may lie on the host. So that charge isn't counted. The charge −1 misses being stable by 0.40 eV. But its electron is taken to move with the conduction-band bottom from r²SCAN to HSE06, which adds 0.32 eV, while those at −2 aren't, in much the same structure. So it may be stable, and its energy and levels aren't settled. Whether a charge more positive than 0 is stable isn't known, since that turns on an energy that this method can't give. Whether a charge more negative than 0 is stable isn't known, since that turns on an energy that this method can't give. The hybrid ran only on its structures, so a level beside a charge of +2 and −2 isn't settled here either.", "As the Fermi level rises through the gap, the defect's charge seems to go from +3 to +2, then 0, then −2. (+3/+2) isn't settled, and came out 0.22 eV above the valence-band top and 5.53 eV below the conduction-band bottom. (+2/0) isn't settled, and came out 1.01 eV above the valence-band top and 4.74 eV below the conduction-band bottom. It takes more than one electron at once (negative U), and there the charge +1 lies 0.65 eV higher. (0/−2) isn't settled, and came out 5.52 eV above the valence-band top and 0.23 eV below the conduction-band bottom. It takes more than one electron at once (negative U), and there the charge −1 lies 0.15 eV higher.", "Counting from the valence-band top, the study from r²SCAN's energies, in the same gap, has (+3/+2) at 0.49 eV; (+2/0) at 0.90 eV; (0/−2) at 5.51 eV. Not all of that study's levels are settled.", "At a charge of 0, it has 6 Dy at 2.68 Å and 6 O at 3.01 Å, where O had 6 Dy at 2.56 Å and 6 O at 2.95 Å. At a charge of −2, it has 6 Dy at 2.68 to 2.71 Å and 6 O at 2.93 to 3.06 Å, where O had 6 Dy at 2.56 Å and 6 O at 2.95 Å. At a charge of +2, it has 6 O at 1.73 to 3.01 Å and 4 Dy at 2.70 Å, where O had 6 Dy at 2.56 Å and 6 O at 2.95 Å (of which 2 Dy are now 2.79 Å away), and one O atom has moved 1.4 Å towards the defect's site. At a charge of +3, with one unpaired electron and 37% of the atoms' spin on one S, it has 6 O at 1.78 to 2.97 Å and 5 Dy at 2.72 to 2.76 Å, where O had 6 Dy at 2.56 Å and 6 O at 2.95 Å (of which 1 Dy is now 2.76 Å away), and 2 O atoms have moved 1.1 to 1.3 Å towards the defect's site.", "At a charge of +4, HSE06 leaves a force of 1.0 eV/Å, net of any in the perfect cell, on an atom of a localised state that misses being stable by 0.44 eV, so that state might gain up to some tenths of an eV by relaxing.", "That near the valence-band top, and at so high a charge, (+3/+2) may not lie in the gap at all, given the error of the correction for the cell's size. That near the conduction-band bottom, and at so high a charge, (0/−2) may not lie in the gap at all, given the error of the correction for the cell's size.", "HSE06 often makes so wide a gap too narrow, by a few tenths of an eV or, in the widest, by over 2 eV, so levels may lie further from one edge or both than is given, and one just inside the true gap may be missed.", "The remaining notes are on the crystal's structure and ground state.", "The crystal lies 44 meV per atom above another structure of this formula, one from the Materials Project in space group Ia-3."]}, "run_times": {"this_property": ["Our DFT code, r²SCAN single point (5 atoms, 196 k-points): 5 s on 4 vCPUs (AMD EPYC).", "Our DFT code, HSE06 single point with band energies (5 atoms, 100 k-points, bands at 3 k-points): 19 s on 16 vCPUs (AMD EPYC).", "Our DFT code, r²SCAN single point with band energies (5 atoms, 320 k-points, bands at 4 k-points): 5 s on 4 vCPUs (AMD EPYC).", "Our DFT code, r²SCAN DFPT Γ-point phonons, permittivity and Born charges with their ground state (5 atoms, 196 k-points, 256-point k-mesh for the field's response in a reduced basis, 864-point k-mesh for the sum of the electric susceptibility): 90 s on 4 vCPUs (AMD EPYC).", "pydefect, finite-size charge corrections, 39 runs: 2 to 6 s each on 4 vCPUs, summing to 1.9 min.", "Its runs, timed or not, include those on the perfect crystal, and the semilocal search for the defect's structures."]}}